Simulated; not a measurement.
{"formula": "K2LiMnBr5", "space_group": "Cmc2_1", "property": "magnetic ground state among collinear orders", "method": {"name": "r²SCAN+U+rVV10 (U = 1.7 eV on Mn)", "program": "dft", "known_error": "On oxides and halides with a U in our tests, it told rightly whether a magnet has a net moment or is an antiferromagnet in 158 of 184, missed measured ordered moments by 0.3 μB on average, and gave an order to 10 of 11 that really have none. Its competing phases and elements may have used any of our builds. Put on one zero, their energies agreed within 0.13 meV per atom in nine of ten, but about one magnetic run in fifty ended in another state."}, "notes": ["The moments are spins alone, and a site's is that within a sphere whose radius is about 0.4 of its atom's shortest bond.", "In our tests on five chlorides and bromides, the gap in r²SCAN with a U was up to 1.5 eV too narrow."], "caution": "Some of these results are doubtful; see the notes after them.", "structure": {"cell": {"a": 4.201, "b": 18.887, "c": 13.205}, "sites": [["K", "4a", 0, 0.124, 0], ["K", "4a", 0, 0.1347, 0.3696], ["Li", "4a", 0, 0.2269, 0.6471], ["Mn", "4a", 0, 0.4347, 0.2423], ["Br", "4a", 0, 0.0408, 0.6395], ["Br", "4a", 0, 0.297, 0.0337], ["Br", "4a", 0, 0.3111, 0.3131], ["Br", "4a", 0, 0.3564, 0.6821], ["Br", "4a", 0, 0.4998, 0.9067]], "relaxed_in": "r²SCAN+U+rVV10 (U = 1.7 eV on Mn)", "starting_structure": "a calculated one from the Alexandria database"}, "values": {"magnetic_order": "antiferromagnetic", "kind_of_order_is_decided_in_this_method": true, "net_moment_μB_per_formula_unit": 0.0, "site_moments_μB": {"Mn": [4.42, -4.42]}, "list_of_orders": [{"order": "the ground state's order (spins opposed in all of the Mn–Mn pairs at 4.20 Å, none at 7.05 Å and half at 9.67 Å)", "energy_meV_per_magnetic_atom": -13.5}, {"order": "spins opposed in all of the Mn–Mn pairs at 4.20 Å, half at 7.05 Å and half at 9.67 Å", "energy_meV_per_magnetic_atom": -13.3}, {"order": "spins opposed in all of the Mn–Mn pairs at 4.20 Å, all at 7.05 Å and half at 9.67 Å", "energy_meV_per_magnetic_atom": -13.1}, {"order": "spins opposed in none of the Mn–Mn pairs at 4.20 Å, all at 7.05 Å and none at 9.67 Å", "energy_meV_per_magnetic_atom": -0.1}, {"order": "parallel spins", "energy_meV_per_magnetic_atom": 0}]}, "ground_state": {"method": "r²SCAN+U+rVV10", "program": "dft", "energy_above_hull_meV_per_atom": 36}, "notes_on_the_results": {"notes": ["By their coarse meshes of k-points, the list's energies can be several meV off.", "Spins are opposed in all of the Mn–Mn pairs at 4.20 Å. The spins form alternating (110) layers, 4.1 Å apart.", "This is the lowest state found from nine collinear starts. The list's distances and energies, per Mn, are from rougher runs with fewer k-points, on the structure relaxed from parallel spins. With the full k-points, and relaxed only where that promised a gain, this state lies 13.4 meV per Mn below parallel spins. Relaxing this order promised next to no gain, so its structure is the one to which the parallel start relaxed. The list leaves out further states, from −0.1 up."]}}